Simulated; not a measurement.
{"formula": "Ba3Ca3As2P4", "space_group": "P-62m", "property": "effective masses", "method": {"name": "r²SCAN+rVV10 without spin–orbit coupling or phonons, as the bare bands' conductivity masses, averaged over each edge's carriers at 300 K", "program": "The DFT code and BoltzTraP2 26.3.1"}, "notes": ["A carrier's mass is the harmonic mean over directions.", "The distance to the next band is the least at one k-point, among the states within 0.1 eV of the edge.", "Spin–orbit coupling splits a degenerate valence top, and can make the holes' density-of-states mass lighter."], "caution": "Some of these results are doubtful; see the notes after them.", "structure": {"cell": {"a": 8.04, "c": 6.265}, "sites": [["Ba", "3f", 0.3693, 0, 0], ["Ca", "3g", 0.6833, 0, 0.5], ["As", "2e", 0, 0, 0.2076], ["P", "4h", "1/3", "2/3", 0.3211]], "relaxed_in": "r²SCAN+rVV10", "starting_structure": "a calculated one from the Open Quantum Materials Database"}, "values": {"electron_mass_mₑ": 0.3, "electron_masses_by_direction_mₑ": {"in the ab plane": 6.6, "along c": 0.1}, "electron_density_of_states_mass_mₑ": 1.1, "effective_density_of_conduction_states_at_300_K_per_cm3": 3e+19, "conduction_bottom_at": "A", "distance_to_the_next_conduction_band_eV": 0.36, "hole_mass_mₑ": 0.79, "hole_masses_by_direction_mₑ": {"in the ab plane": 1.0, "along c": 0.53}, "hole_density_of_states_mass_mₑ": 1.2, "effective_density_of_valence_states_at_300_K_per_cm3": 3.4e+19, "valence_top_at": "Γ", "distance_to_the_next_valence_band_eV": 0.0}, "ground_state": {"method": "r²SCAN+rVV10", "program": "dft", "energy_above_hull_meV_per_atom": 35, "magnetic_order": "none"}, "notes_on_the_results": {"notes": ["Two bands meet at the valence top, to within 5 meV.", "The gap of these bands, 0.34 eV, is well under HSE06's with spin–orbit coupling, 0.69, so a light band's mass is probably too light.", "The remaining notes are on the crystal's structure and ground state.", "In r²SCAN+rVV10, a gap as narrow as this crystal's is often half the real one, or less."], "on_the_method": {"known_error": "These bands' gap is far from HSE06's, which our tests don't cover, and a light band's mass can then be off by a factor of two or more."}}, "run_times": {"this_property": ["r²SCAN+rVV10 single point with band energies (12 atoms, 80 k-points, bands at 20 k-points): 14 s on 4 vCPUs (AMD EPYC).", "r²SCAN+rVV10 single point with band energies, 5 runs (12 atoms, 80 k-points): from 16 s (bands at 178 k-points) to 32 s (bands at 320 k-points) on 16 vCPUs (AMD EPYC), summing to 1.9 min.", "BoltzTraP2, band interpolation and Boltzmann transport (12 atoms, 6 bands, 531 irreducible k-points): 17 s on 4 vCPUs (AMD EPYC).", "Together these used 32 vCPU-minutes."]}}